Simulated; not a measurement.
{"formula": "NiTcBr6", "space_group": "P-31m", "property": "refractive index and optical absorption", "method": {"name": "r²SCAN+U+rVV10 by independent particles, moved to HSE06's gap, without excitons, local fields, phonons or spin–orbit coupling", "program": "dft", "known_error": "We have no test on magnets, and in our tests on 54 other crystals with direct gaps over 1.2 eV, it missed the refractive index measured below the gap by 3% on average."}, "notes": ["In a magnet one shift for all transitions is crude, and those within an ion's own shell, which colour many such crystals, are missing. Local fields would lower the index and the absorption most for light polarised perpendicular to its chains.", "The onsets share the error of HSE06's gap. In our tests on 44 magnetic insulators of 3d metals, HSE06 missed the measured gap, mostly an edge of absorption, by 0.7 eV on average, and was usually too wide.", "The remaining notes are on the crystal's structure and ground state.", "r²SCAN+U+rVV10 can choose the wrong magnetic order, or give one to a crystal that really has none."], "caution": "Some of these results are doubtful; see the notes after them.", "structure": {"cell": {"a": 6.456, "c": 6.178}, "sites": [["Ni", "1a", 0, 0, 0], ["Tc", "1b", 0, 0, 0.5], ["Br", "6k", 0.3108, 0, 0.254]], "relaxed_in": "r²SCAN+U+rVV10 (U = 2.4 eV on Ni)", "starting_structure": "a calculated one from the Alexandria database"}, "values": {"refractive_index_at_long_wavelengths": 2.27, "electronic_permittivity": 5.14, "refractive_index_at_589_nm": 2.49, "refractive_index_at_589_nm_by_polarisation": {"across c": 2.42, "along c": 2.63}, "birefringence_at_long_wavelengths": 0.161, "birefringence_at_589_nm": 0.216, "abbe_number": null, "onset_of_direct_absorption_at_1_per_μm_eV": 2.65, "onset_above_band_gap_eV": 0.19, "onset_of_direct_absorption_at_10_per_μm_eV": 2.84, "direct_absorption_at_589_nm_per_μm": 0, "efficiency_of_an_ideal_solar_cell_0.5_μm_thick_by_direct_absorption_percent": 9.6}, "ground_state": {"method": "r²SCAN+U+rVV10", "program": "dft", "energy_above_hull_meV_per_atom": 19, "magnetic_order": "antiferromagnetic"}, "notes_on_the_results": {"notes": ["Every transition is moved up by 0.89 eV, which makes the least direct gap 2.48 eV, as in HSE06. That is also its band gap, to within 0.02 eV.", "The transition across r²SCAN+U+rVV10's least direct gap is forbidden or nearly so: its Kane energy 2|p|²/m is under 0.01 eV. The first transition at that point whose mean Kane energy is 1 eV or more lies 2.42 eV higher.", "Some polarisation reaches 1 per μm at 2.61 eV, and at 2.73 eV all of them do, a spread of 0.12 eV. By axis, it is first reached at 2.63 eV across c and 2.72 eV along c.", "Up to 9 eV, the mean ε₂, smoothed by 0.1 eV, has 5 peaks, of which the lowest in energy and the most prominent are 5.7 at 3.2 eV, 4.9 at 3.6 eV, 4.6 at 5.2 eV and 3.6 at 6.7 eV.", "The mean index rises by 0.3143 from 656 to 486 nm, for an Abbe number of 4.8, which doesn't count, since the crystal absorbs at or near those wavelengths.", "Sunlight (AM1.5G) offers 6.6 mA/cm² above the band gap of 2.46 eV, of which a film 500 nm thick on a mirror, with no reflection at its front, absorbs 4.9. With only the radiative loss of a perfect absorber with that gap, a film's efficiency would be 9.6%.", "The order of its spins splits polarisations that the given structure makes alike, so the spread of the onsets is unsure, and the birefringence may owe something to that order.", "The remaining notes are on the crystal's structure and ground state.", "The crystal's relaxation began in space group C2/m with 8 atoms in the primitive cell, and ended within 0.03 Å of the higher symmetry of space group P-31m.", "The crystal has moments on Tc, which has no U, and in our tests on such compounds the gap in r²SCAN+U+rVV10 was typically a third of HSE06's."]}, "run_times": {"this_property": ["HSE06 single point with band energies (16 atoms, 18 k-points, bands at 7 k-points, spin-polarised): 70 s on 16 vCPUs (Intel Xeon).", "r²SCAN+U+rVV10 single point with independent-particle optics (16 atoms, 90 k-points, 45-point k-mesh for the optics, 175 bands, k·p interpolation between the k-points, spin-polarised): 1.8 min on 16 vCPUs (Intel Xeon).", "r²SCAN+U+rVV10 single point with independent-particle optics (16 atoms, 90 k-points, 1 k-point for the optics, 50 empty bands, spin-polarised): 28 s on 16 vCPUs (AMD EPYC).", "Together these used 55 vCPU-minutes."]}}